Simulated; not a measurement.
{"formula": "K2UNp2S6", "space_group": "C2/m", "property": "Bader charges", "method": {"name": "r²SCAN+rVV10, with Bader's analysis of the density", "program": "our DFT code", "known_error": "In our tests on over 100 crystals, our DFT code's and VASP's mean charges of an element differed by 0.01 e in the median, and by about 0.3 e at most, in perchlorates, where our DFT code's match a calculation with all the electrons."}, "notes": ["A Bader charge is not an oxidation state: in a salt it's usually smaller, and in an alloy it also counts how the atoms share the space.", "Our own script averages the atoms' charges, and gives any maximum of the density on a bond between two like atoms of a non-metal or metalloid to those atoms.", "The values leave out spin–orbit coupling.", "The remaining notes are on the crystal's structure and ground state.", "A partly filled 5f shell has several states in r²SCAN, and a calculation can end in one that is up to 0.1 eV per atom above the lowest, with another gap and another ranking of the magnetic orders.", "The ground state's moments on uranium and neptunium are the spins alone, without the orbital moments that spin–orbit coupling brings. The real moments on uranium and neptunium, and their order, may be quite different, or they may vanish.", "r²SCAN puts the filled 5f levels of uranium and neptunium too high and the empty ones too low, so the real gap may be much wider than r²SCAN's.", "r²SCAN+rVV10 can choose the wrong magnetic order, or give one to a crystal that really has none."], "caution": "The crystal's structure or ground state is in some doubt; see the notes after the results.", "values": {"mean_charges_e": {"K": 0.82, "U": 2.11, "Np": 1.89, "S": -1.26}, "mean_basin_volumes_Å3": {"K": 22.0, "U": 20.0, "Np": 21.1, "S": 34.1}}, "structure": {"cell": {"a": 7.103, "b": 12.311, "c": 7.703, "beta": 107.95}, "sites": [["K", "4g", 0, 0.1687, 0], ["U", "2c", 0, 0, 0.5], ["Np", "4h", 0, 0.3337, 0.5], ["S", "4i", 0.2527, 0, 0.3004], ["S", "8j", 0.2287, 0.1647, 0.7004]], "relaxed_in": "r²SCAN+rVV10", "starting_structure": "a calculated one from the Alexandria database"}, "ground_state": {"method": "r²SCAN+rVV10", "program": "our DFT code", "energy_above_hull_meV_per_atom": 41, "magnetic_order": "ferrimagnetic", "kind_of_order_is_decided_in_this_method": false}, "notes_on_the_results": {"notes": ["The basins leave out 3% of the cell, where the density is under 0.001 electrons per bohr³.", "The remaining notes are on the crystal's structure and ground state.", "The magnetic order is undecided, since most of the net moment is that of U spins, alone or in chains or layers, on which the other spins' couplings largely cancel, and no order was obtained that differs only in that these alternate."]}, "run_times": {"this_property": ["Our DFT code, r²SCAN+rVV10 single point with Bader charges (11 atoms, 160 k-points, spin-polarised): 11 min on 16 vCPUs (Intel Xeon)."]}}